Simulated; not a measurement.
{"series": "Mn in place of Ir at the grain boundaries of IrAl (CsCl type)", "what_changes": "the boundary", "about": "These values are gathered from the members' own records, and the series may have further members that aren't given here. A pair of members is compared in the methods that have both. The methods disagree on it if two put it in opposite orders, each by more than any stated margin, and it's otherwise too close to tell if one is within that margin. Signs are counted likewise. A percentage is null where the mean size is within the margin. Agreement between methods doesn't show that they're right.", "quantities": [{"quantity": "segregation energy, in eV: the guest's lowest form at the boundary less its lowest in the bulk, so negative where it's bound", "methods_and_checks": ["r²SCAN relaxations, from a learned potential's search, with the other methods as single points on those structures, scaled to their own lattices. They're at 0 K, with one guest in a small periodic cell. A guest is kept to its named sort of site, in the bulk too, though it may prefer another. In our tests on 6 cases in conducting compounds, twice the area moved the lowest segregation energy by 0.03 eV on average (3% of the mean size, and at most 0.05 eV), and the change in the work of separation by 0.02 eV on average (2% of the mean size, and at most 0.03 eV). Harder searches on other potentials found a form over 0.05 eV lower, in the bulk or at the boundary, in 1 of 20 random cases, and on the faces in 1 of 20. The wider cells were of NiAl, RuAl and TiN, the searches were in those, ZrN and TaN, and neither had a silicide or an antisite. Too few measurements could be compared to pass or fail our segregation energies in conducting compounds. Against the only one, a loosely measured free energy in NiAl, r²SCAN bound the guest too strongly, by 438% of the measured size."], "members": [{"member": "Σ3 (112)[1-10] symmetric tilt boundary", "r²SCAN": 0.08}, {"member": "Σ5 (310)[001] symmetric tilt boundary", "r²SCAN": -0.17, "PBEsol": 0.53, "RPBE": 0.19}, {"member": "Σ3 (111)[1-10] symmetric tilt boundary", "note": "In RPBE, at the boundary, there's no value. Another form or spin state lies over 0.05 eV below r²SCAN's lowest there, in that method.", "r²SCAN": 0.05, "PBEsol": 0.8}], "agreement": {"margin": 0.05, "PBEsol against r²SCAN": {"on_each_member's_sign": {"agree": 0, "disagree": 1, "too_close_to_tell": 1}, "on_each_pair's_order": {"agree": 1, "disagree": 0}, "mean_difference": 0.725, "mean_absolute_difference_as_percent_of_the_mean_size": 659.1, "mean_absolute_difference_in_changes_between_members_as_percent_of_their_mean_size": 22.7}}}, {"quantity": "change in the ideal work of separation, in eV for each guest, when the boundary is parted into two free faces, with the guest in its lowest form on or just under either face", "methods_and_checks": ["r²SCAN relaxations, from a learned potential's search, with the other methods as single points on those structures, scaled to their own lattices. They're at 0 K, with one guest in a small periodic cell. A guest is kept to its named sort of site, in the bulk too, though it may prefer another. In our tests on 6 cases in conducting compounds, twice the area moved the lowest segregation energy by 0.03 eV on average (3% of the mean size, and at most 0.05 eV), and the change in the work of separation by 0.02 eV on average (2% of the mean size, and at most 0.03 eV). Harder searches on other potentials found a form over 0.05 eV lower, in the bulk or at the boundary, in 1 of 20 random cases, and on the faces in 1 of 20. The wider cells were of NiAl, RuAl and TiN, the searches were in those, ZrN and TaN, and neither had a silicide or an antisite. Too few measurements could be compared to pass or fail our changes to cohesion in conducting compounds. r²SCAN had the right sign for 0 of 2 guests that mechanical tests find to strengthen NiAl's boundaries, or for 2 of 2 with the guest left where the cut finds it. No other compound was checked."], "members": [{"member": "Σ3 (112)[1-10] symmetric tilt boundary", "r²SCAN": -1.34}, {"member": "Σ5 (310)[001] symmetric tilt boundary", "r²SCAN": -0.88, "PBEsol": -0.49, "RPBE": -0.52}, {"member": "Σ3 (111)[1-10] symmetric tilt boundary", "note": "In RPBE, at the boundary, there's no value. Another form or spin state lies over 0.05 eV below r²SCAN's lowest there, in that method. So its faces are metastable, and the value of a guest that disturbs them is unsure by up to about 0.3 eV.", "r²SCAN": -2.08, "PBEsol": -1.85}], "agreement": {"margin": 0.05, "PBEsol against r²SCAN": {"on_each_member's_sign": {"agree": 2, "disagree": 0}, "on_each_pair's_order": {"agree": 1, "disagree": 0}, "mean_difference": 0.31, "mean_absolute_difference_as_percent_of_the_mean_size": 20.9, "mean_absolute_difference_in_changes_between_members_as_percent_of_their_mean_size": 13.3}}}]}